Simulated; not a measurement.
{"formula": "Ni5IrZn6", "space_group": "Cmmm", "property": "electric field gradients and quadrupole couplings", "method": {"name": "r²SCAN", "program": "our DFT code", "known_error": "These runs use's own PAW data, which differ from the ground state's."}, "notes": ["The gradients are for atoms at rest. Vzz is the tensor's principal value of largest size. A coupling is the size of eQVzz/h, for the isotope's tabulated quadrupole moment Q (Stone, IAEA, INDC(NDS)-0833, 2021). A site's number counts its element's sites in the structure's order.", "Spin–orbit coupling is left out, which can move the gradients at and beside Ir. In our tests it moved some heavy elements' by next to nothing, and Bi's in Bi₂Se₃ by over half."], "caution": "Some of these results are doubtful; see the notes after them.", "structure": {"cell": {"a": 4.072, "b": 12.213, "c": 5.762}, "sites": [["Ni", "2a", 0, 0, 0], ["Ni", "4i", 0, 0.332, 0], ["Ni", "4j", 0, 0.3345, 0.5], ["Ir", "2d", 0, 0, 0.5], ["Zn", "4l", 0, 0.5, 0.2378], ["Zn", "8n", 0, 0.1703, 0.2463]], "relaxed_in": "r²SCAN", "starting_structure": "a calculated one from the Alexandria database"}, "values": {"sites": {"Ni1": {"Vzz_1e21_V_per_m2": -0.28, "asymmetry": 0.88, "isotope": "61Ni", "quadrupole_coupling_size_MHz": 1.1, "highest_NQR_line_MHz": 0.615}, "Ni2": {"Vzz_1e21_V_per_m2": -0.11, "asymmetry": 0.37, "isotope": "61Ni", "quadrupole_coupling_size_MHz": 0.448, "highest_NQR_line_MHz": 0.229}, "Ni3": {"Vzz_1e21_V_per_m2": -0.25, "asymmetry": 0.67, "isotope": "61Ni", "quadrupole_coupling_size_MHz": 0.977, "highest_NQR_line_MHz": 0.524}, "Ir": {"Vzz_1e21_V_per_m2": 1.37, "asymmetry": 0.52, "Vzz_axis": "along a", "isotope": "191Ir", "quadrupole_coupling_size_MHz": 27.1, "highest_NQR_line_MHz": 14.1}, "Zn1": {"Vzz_1e21_V_per_m2": 2.55, "asymmetry": 0.7, "isotope": "67Zn", "quadrupole_coupling_size_MHz": 7.53, "highest_NQR_line_MHz": 2.09}, "Zn2": {"Vzz_1e21_V_per_m2": -2.34, "asymmetry": 0.02, "isotope": "67Zn", "quadrupole_coupling_size_MHz": 6.9, "highest_NQR_line_MHz": 2.07}}}, "ground_state": {"method": "r²SCAN", "program": "our DFT code", "energy_above_hull_meV_per_atom": 3, "magnetic_order": "none"}, "notes_on_the_results": {"notes": ["At Ir, a coarser mesh of k-points changes the gradient by 7%.", "By Löwdin's projections in our DFT code, Ir's d orbitals hold 8.57 electrons, and dxy + dx²−y² − (dxz + dyz)/2 − dz² is −0.03, with z along the axis of Vzz. These counts move charge from anions to cations, so they compare only between sites with like neighbours, and to about 0.03 electron. A positive imbalance makes Vzz more positive, but uneven p orbitals, which aren't counted, often outweigh it.", "The gradient at Ir is less sure than the known error says.", "The gradient at Ni1, Ni2 and Ni3 is less sure than the known error says. In our repeats of gradients over 0.3 × 10²¹ V/m² that passed our other checks, our DFT code's and VASP's sizes differed by over a quarter at 17 of 48 sites of Ni, against 4% of the sites of most other elements.", "At Ni1, Ni2, Ni3, Zn1 and Zn2, a coarser mesh of k-points may change the gradient by up to a quarter, or by 0.04 × 10²¹ V/m² where it is small.", "Where the asymmetry is near 1, Vzz's sign and axis say little."]}, "run_times": {"this_property": ["Our DFT code, r²SCAN single point with electric field gradients (12 atoms, 1,344 k-points): 92 s on 4 vCPUs (Intel Xeon).", "Our DFT code, r²SCAN single point with electric field gradients on a coarser k-mesh as a check (12 atoms, 576 k-points): 20 s on 4 vCPUs (Intel Xeon).", "Our DFT code, r²SCAN single point (12 atoms, 576 k-points): 71 s on 4 vCPUs (AMD EPYC).", "Together these used 12 vCPU-minutes."]}}